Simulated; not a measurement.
{"formula": "C8H8ClN3S", "space_group": "P-1", "property": "Bader charges", "method": {"name": "r²SCAN+rVV10, with Bader's analysis of the density", "program": "our DFT code", "known_error": "In our tests on over 100 crystals, our DFT code's and VASP's mean charges of an element differed by 0.01 e in the median, and by about 0.3 e at most, in perchlorates, where our DFT code's match a calculation with all the electrons."}, "notes": ["Sites are numbered by element in the order of the structure's list, and are given only where an element's atoms differ by 0.05 e or more.", "A Bader charge is not an oxidation state: in a salt it's usually smaller, and in an alloy it also counts how the atoms share the space.", "Our own script averages the atoms' charges, and gives any maximum of the density on a bond between two like atoms of a non-metal or metalloid to those atoms.", "The remaining notes are on the crystal's structure and ground state.", "In a crystal of molecules, the gap in r²SCAN+rVV10 was typically 35 to 45% narrower than by G₀W₀ in our tests."], "structure": {"cell": {"a": 5.604, "b": 7.644, "c": 11.117, "alpha": 84.54, "beta": 76.42, "gamma": 78.2}, "sites": [["C", "2i", 0.033, 0.1673, 0.2894], ["C", "2i", 0.1783, 0.3084, 0.0799], ["C", "2i", 0.2265, 0.1939, 0.1811], ["C", "2i", 0.3387, 0.8809, 0.9251], ["C", "2i", 0.3676, 0.3279, 0.9774], ["C", "2i", 0.3917, 0.7664, 0.0239], ["C", "2i", 0.4183, 0.3162, 0.4458], ["C", "2i", 0.4693, 0.0981, 0.1762], ["H", "2i", -0.0105, 0.3789, 0.0817], ["H", "2i", 0.0785, 0.0543, 0.3533], ["H", "2i", 0.1514, 0.9542, 0.927], ["H", "2i", 0.1903, 0.5478, 0.4064], ["H", "2i", 0.3133, 0.9077, 0.549], ["H", "2i", 0.3304, 0.4137, 0.898], ["H", "2i", 0.499, 0.5139, 0.3182], ["H", "2i", 0.5093, 0.006, 0.2528], ["N", "2i", 0.1836, 0.73, 0.6894], ["N", "2i", 0.348, 0.7804, 0.5875], ["N", "2i", 0.3641, 0.4712, 0.3848], ["S", "2i", 0.211, 0.2353, 0.5642], ["Cl", "2i", 0.1557, 0.7423, 0.1536]], "relaxed_in": "r²SCAN+rVV10", "starting_structure": "a measured one from the Crystallography Open Database"}, "values": {"mean_charges_e": {"C": 0.2, "H": 0.22, "N": -0.99, "S": -0.14, "Cl": -0.25}, "charges_of_unlike_sites_e": {"C1": 0.66, "C2": -0.01, "C3": 0.01, "C4": 0.02, "C5": 0.02, "C6": 0.03, "C7": 0.89, "C8": -0.03, "H1": 0.07, "H2": 0.06, "H3": 0.08, "H4": 0.49, "H5": 0.46, "H6": 0.06, "H7": 0.46, "H8": 0.07, "N1": -0.79, "N2": -0.87, "N3": -1.3}, "mean_basin_volumes_Å3": {"C": 9.6, "H": 5.3, "N": 14.5, "S": 32.7, "Cl": 29.1}}, "ground_state": {"method": "r²SCAN+rVV10", "program": "our DFT code", "energy_above_hull_meV_per_atom": 273, "magnetic_order": "none"}, "run_times": {"this_property": ["Our DFT code, r²SCAN+rVV10 single point with Bader charges (42 atoms, 100 k-points): 24 s on 16 vCPUs (AMD EPYC)."]}}